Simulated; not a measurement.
{"series": "Adatoms on Al(111) with Zn in a quarter of its top layer", "what_changes": "the adatom", "about": "These values are gathered from the members' own records, and the series may have further members that aren't given here. A pair of members is compared in the methods that have both. The methods disagree on it if two put it in opposite orders, each by more than any stated margin, and it's otherwise too close to tell if one is within that margin. Signs are counted likewise. A percentage is null where the mean size is within the margin. Agreement between methods doesn't show that they're right.", "quantities": [{"quantity": "barrier for hopping, in the easiest direction, in eV", "methods_and_checks": ["Plane-wave PAW in the DFT code. Sites and paths were searched on a learned potential that was corrected to each member's first method, and were converged in every semilocal one, while any hybrid's values are single points. A barrier for hopping is the highest saddle on the lowest route that was found from the adatom's lowest site to a copy of it, less that site's energy. On flat faces, mostly of metals, r²SCAN+rVV10's barriers have a median error of 26% against 87 measurements, which misses our mark of 20%. No strained, capped, alloyed or partly covered metal was among them."], "members": [{"member": "Al", "note": "Its own record lists a doubt.", "r²SCAN+rVV10": 0.131, "PBEsol": 0.149, "RPBE": 0.164}, {"member": "Co", "note": "Its own record lists a doubt, and the adatom is only metastable on the surface. A rearranged structure has an adsorption energy of -5.06 eV in r²SCAN+rVV10.", "r²SCAN+rVV10": 0.182, "RPBE": 0.447}, {"member": "Cu", "r²SCAN+rVV10": 0.171, "PBEsol": 0.182, "RPBE": 0.148}], "agreement": {"margin": 0.02, "all methods": {"on_each_member's_sign": {"agree": 3, "disagree": 0}, "on_each_pair's_order": {"agree": 1, "disagree": 0, "too_close_to_tell": 2}}, "RPBE against r²SCAN+rVV10": {"on_each_member's_sign": {"agree": 3, "disagree": 0}, "on_each_pair's_order": {"agree": 1, "disagree": 0, "too_close_to_tell": 2}, "mean_difference": 0.0917, "mean_absolute_difference_as_percent_of_the_mean_size": 66.3, "mean_absolute_difference_in_changes_between_members_as_percent_of_their_mean_size": 564.7}, "PBEsol against r²SCAN+rVV10": {"on_each_member's_sign": {"agree": 2, "disagree": 0}, "on_each_pair's_order": {"agree": 1, "disagree": 0}, "mean_difference": 0.0145, "mean_absolute_difference_as_percent_of_the_mean_size": 9.6, "mean_absolute_difference_in_changes_between_members_as_percent_of_their_mean_size": 17.5}}}, {"quantity": "barrier for exchange with a surface atom, in eV", "methods_and_checks": ["Plane-wave PAW in the DFT code. Sites and paths were searched on a learned potential that was corrected to each member's first method, and were converged in every semilocal one, while any hybrid's values are single points. In an exchange the adatom takes a surface atom's place, and that atom becomes the adatom. On flat faces, mostly of metals, r²SCAN+rVV10's barriers have a median error of 26% against 87 measurements, which misses our mark of 20%. No strained, capped, alloyed or partly covered metal was among them."], "members": [{"member": "Al", "note": "Its own record lists a doubt.", "r²SCAN+rVV10": 0.366, "PBEsol": 0.308, "RPBE": 0.213}, {"member": "Co", "note": "Its own record lists a doubt, and the adatom is only metastable on the surface. A rearranged structure has an adsorption energy of -5.06 eV in r²SCAN+rVV10.", "PBEsol": 0.16, "RPBE": 0.173}, {"member": "Cu", "r²SCAN+rVV10": 0.1, "PBEsol": 0.015, "RPBE": 0.182}], "agreement": {"margin": 0.02, "all methods": {"on_each_member's_sign": {"agree": 2, "disagree": 0, "too_close_to_tell": 1}, "on_each_pair's_order": {"agree": 2, "disagree": 0, "too_close_to_tell": 1}}, "RPBE against PBEsol": {"on_each_member's_sign": {"agree": 2, "disagree": 0, "too_close_to_tell": 1}, "on_each_pair's_order": {"agree": 2, "disagree": 0, "too_close_to_tell": 1}, "mean_difference": 0.0283, "mean_absolute_difference_as_percent_of_the_mean_size": 56.9, "mean_absolute_difference_in_changes_between_members_as_percent_of_their_mean_size": 89.4}, "r²SCAN+rVV10 against PBEsol": {"on_each_member's_sign": {"agree": 1, "disagree": 0, "too_close_to_tell": 1}, "on_each_pair's_order": {"agree": 1, "disagree": 0}, "mean_difference": 0.0715, "mean_absolute_difference_as_percent_of_the_mean_size": 44.3, "mean_absolute_difference_in_changes_between_members_as_percent_of_their_mean_size": 9.2}}}, {"quantity": "adsorption energy, in eV", "methods_and_checks": ["Plane-wave PAW in the DFT code. Sites and paths were searched on a learned potential that was corrected to each member's first method, and were converged in every semilocal one, while any hybrid's values are single points. An adsorption energy is from the clean slab and the free atom, and is negative where the atom binds. Against 26 measured adsorption energies of metal atoms, nearly all on metals, r²SCAN+rVV10's median error is 26% (0.53 eV; always guessing the measured median gives 15%), and it binds too strongly in 21. That misses our mark of 10%."], "members": [{"member": "Al", "note": "Its own record lists a doubt.", "r²SCAN+rVV10": -2.881, "PBEsol": -3.007, "RPBE": -2.462}, {"member": "Co", "note": "Its own record lists a doubt, and the adatom is only metastable on the surface. A rearranged structure has an adsorption energy of -5.06 eV in r²SCAN+rVV10.", "r²SCAN+rVV10": -3.201, "PBEsol": -4.301, "RPBE": -3.172}, {"member": "Cu", "r²SCAN+rVV10": -3.102, "PBEsol": -3.193, "RPBE": -2.44}, {"member": "Mo", "note": "Its own record lists a doubt, and the adatom is only metastable on the surface. A rearranged structure has an adsorption energy of -5.62 eV in r²SCAN+rVV10.", "r²SCAN+rVV10": -2.842, "PBEsol": -4.16, "RPBE": -2.907}, {"member": "W", "note": "Its own record lists a doubt, and the adatom is only metastable on the surface. A rearranged structure has an adsorption energy of -7.36 eV in r²SCAN+rVV10.", "r²SCAN+rVV10": -3.959, "PBEsol": -5.105, "RPBE": -4.314}], "agreement": {"margin": 0.02, "all methods": {"on_each_member's_sign": {"agree": 5, "disagree": 0}, "on_each_pair's_order": {"agree": 7, "disagree": 3}}, "PBEsol against r²SCAN+rVV10": {"on_each_member's_sign": {"agree": 5, "disagree": 0}, "on_each_pair's_order": {"agree": 8, "disagree": 2}, "mean_difference": -0.756, "mean_absolute_difference_as_percent_of_the_mean_size": 23.7, "mean_absolute_difference_in_changes_between_members_as_percent_of_their_mean_size": 136.0}, "RPBE against r²SCAN+rVV10": {"on_each_member's_sign": {"agree": 5, "disagree": 0}, "on_each_pair's_order": {"agree": 7, "disagree": 3}, "mean_difference": 0.138, "mean_absolute_difference_as_percent_of_the_mean_size": 9.6, "mean_absolute_difference_in_changes_between_members_as_percent_of_their_mean_size": 98.6}}}]}